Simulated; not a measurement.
{"series": "Ions by the loss of OEt from BMeₙ(OEt), in the gas", "what_changes": "the number of Me ligands, n", "about": "These values are gathered from the members' own records, and the series may have further members that aren't given here. A pair of members is compared in the methods that have both. The methods disagree on it if two put it in opposite orders, each by more than any stated margin, and it's otherwise too close to tell if one is within that margin. Signs are counted likewise. A percentage is null where the mean size is within the margin. Agreement between methods doesn't show that they're right.", "quantities": [{"quantity": "the threshold at 0 K of dissociative attachment, with the electron on what is lost, in eV", "methods_and_checks": ["A threshold is the least energy that an electron has to bring for the parts at rest, with no barrier or resonance calculated, and a negative one means that the step gives out energy. Single points in PySCF, in a triple-zeta basis with diffuse functions (quadruple zeta for CCSD(T)), on ωB97X-D3(BJ) structures, with a shared spin–orbit shift and, unless the value is vertical, zero-point energy. A member may never have been made. Each ion has the lowest form that any start reached. Other isomers weren't searched for, and may lie lower. Thresholds of attachment aren't checked against measurements."], "members": [{"member": "e⁻ + B(OEt) → B + OEt⁻", "ωB97M-V": 4.74, "PBE0-D3(BJ)": 4.63, "r²SCAN-D4": 4.53, "B2GP-PLYP-D3(BJ)": 4.6, "CCSD(T)": 4.54}, {"member": "e⁻ + BMe(OEt) → BMe + OEt⁻", "ωB97M-V": 2.96, "PBE0-D3(BJ)": 3.32, "r²SCAN-D4": 3.35, "B2GP-PLYP-D3(BJ)": 3.15, "CCSD(T)": 2.94}, {"member": "e⁻ + BMe2(OEt) → BMe2 + OEt⁻", "ωB97M-V": 4.29, "PBE0-D3(BJ)": 4.1, "r²SCAN-D4": 3.95, "B2GP-PLYP-D3(BJ)": 4.19, "CCSD(T)": 4.24}], "agreement": {"margin": 0.05, "all methods": {"on_each_member's_sign": {"agree": 3, "disagree": 0}, "on_each_pair's_order": {"agree": 3, "disagree": 0}}, "PBE0-D3(BJ) against ωB97M-V": {"on_each_member's_sign": {"agree": 3, "disagree": 0}, "on_each_pair's_order": {"agree": 3, "disagree": 0}, "mean_difference": 0.02, "mean_absolute_difference_as_percent_of_the_mean_size": 5.5, "mean_absolute_difference_in_changes_between_members_as_percent_of_their_mean_size": 30.9}, "r²SCAN-D4 against ωB97M-V": {"on_each_member's_sign": {"agree": 3, "disagree": 0}, "on_each_pair's_order": {"agree": 3, "disagree": 0}, "mean_difference": -0.0533, "mean_absolute_difference_as_percent_of_the_mean_size": 7.8, "mean_absolute_difference_in_changes_between_members_as_percent_of_their_mean_size": 41.0}, "B2GP-PLYP-D3(BJ) against ωB97M-V": {"on_each_member's_sign": {"agree": 3, "disagree": 0}, "on_each_pair's_order": {"agree": 3, "disagree": 0}, "mean_difference": -0.0167, "mean_absolute_difference_as_percent_of_the_mean_size": 3.6, "mean_absolute_difference_in_changes_between_members_as_percent_of_their_mean_size": 18.5}, "CCSD(T) against ωB97M-V": {"on_each_member's_sign": {"agree": 3, "disagree": 0}, "on_each_pair's_order": {"agree": 3, "disagree": 0}, "mean_difference": -0.09, "mean_absolute_difference_as_percent_of_the_mean_size": 2.3, "mean_absolute_difference_in_changes_between_members_as_percent_of_their_mean_size": 10.1}}}, {"quantity": "the threshold at 0 K of dissociative ionisation, in eV", "methods_and_checks": ["A threshold is the least energy that an electron has to bring for the parts at rest, with no barrier or resonance calculated, and a negative one means that the step gives out energy. Single points in PySCF, in a triple-zeta basis with diffuse functions (quadruple zeta for CCSD(T)), on ωB97X-D3(BJ) structures, with a shared spin–orbit shift and, unless the value is vertical, zero-point energy. A member may never have been made. Each ion has the lowest form that any start reached. Other isomers weren't searched for, and may lie lower. The check that follows covers only the members that are marked as within it. On 16 measured thresholds of dissociative ionisation (of halomethanes, three hydrides and three carbonyls), ωB97M-V is off by a mean of 0.25 eV (2.1%), which passes the limit of 3% that was set beforehand, as do its trends."], "members": [{"member": "e⁻ + B(OEt) → B⁺ + OEt + 2 e⁻", "note": "OEt keeps 1 imaginary mode, of up to 64i cm⁻¹, which pushing the atoms that way didn't remove.", "ωB97M-V": 14.53, "PBE0-D3(BJ)": 14.73, "r²SCAN-D4": 14.79, "B2GP-PLYP-D3(BJ)": 14.67, "CCSD(T)": 14.43}, {"member": "e⁻ + BMe(OEt) → BMe⁺ + OEt + 2 e⁻", "note": "OEt keeps 1 imaginary mode, of up to 64i cm⁻¹, which pushing the atoms that way didn't remove.", "ωB97M-V": 13.3, "PBE0-D3(BJ)": 13.31, "r²SCAN-D4": 13.2, "B2GP-PLYP-D3(BJ)": 13.37, "CCSD(T)": 13.46}, {"member": "e⁻ + BMe2(OEt) → BMe2⁺ + OEt + 2 e⁻", "note": "OEt keeps 1 imaginary mode, of up to 64i cm⁻¹, which pushing the atoms that way didn't remove.", "ωB97M-V": 11.7, "PBE0-D3(BJ)": 11.64, "r²SCAN-D4": 11.56, "B2GP-PLYP-D3(BJ)": 11.79, "CCSD(T)": 11.97}], "agreement": {"margin": 0.05, "all methods": {"on_each_member's_sign": {"agree": 3, "disagree": 0}, "on_each_pair's_order": {"agree": 3, "disagree": 0}}, "PBE0-D3(BJ) against ωB97M-V": {"on_each_member's_sign": {"agree": 3, "disagree": 0}, "on_each_pair's_order": {"agree": 3, "disagree": 0}, "mean_difference": 0.05, "mean_absolute_difference_as_percent_of_the_mean_size": 0.7, "mean_absolute_difference_in_changes_between_members_as_percent_of_their_mean_size": 9.2}, "r²SCAN-D4 against ωB97M-V": {"on_each_member's_sign": {"agree": 3, "disagree": 0}, "on_each_pair's_order": {"agree": 3, "disagree": 0}, "mean_difference": 0.00667, "mean_absolute_difference_as_percent_of_the_mean_size": 1.3, "mean_absolute_difference_in_changes_between_members_as_percent_of_their_mean_size": 14.1}, "B2GP-PLYP-D3(BJ) against ωB97M-V": {"on_each_member's_sign": {"agree": 3, "disagree": 0}, "on_each_pair's_order": {"agree": 3, "disagree": 0}, "mean_difference": 0.1, "mean_absolute_difference_as_percent_of_the_mean_size": 0.8, "mean_absolute_difference_in_changes_between_members_as_percent_of_their_mean_size": 2.5}, "CCSD(T) against ωB97M-V": {"on_each_member's_sign": {"agree": 3, "disagree": 0}, "on_each_pair's_order": {"agree": 3, "disagree": 0}, "mean_difference": 0.11, "mean_absolute_difference_as_percent_of_the_mean_size": 1.3, "mean_absolute_difference_in_changes_between_members_as_percent_of_their_mean_size": 13.1}}}, {"quantity": "the threshold at 0 K of dissociative attachment, with the electron on what remains, in eV", "methods_and_checks": ["A threshold is the least energy that an electron has to bring for the parts at rest, with no barrier or resonance calculated, and a negative one means that the step gives out energy. Single points in PySCF, in a triple-zeta basis with diffuse functions (quadruple zeta for CCSD(T)), on ωB97X-D3(BJ) structures, with a shared spin–orbit shift and, unless the value is vertical, zero-point energy. A member may never have been made. Each ion has the lowest form that any start reached. Other isomers weren't searched for, and may lie lower. Thresholds of attachment aren't checked against measurements."], "members": [{"member": "e⁻ + B(OEt) → B⁻ + OEt", "note": "OEt keeps 1 imaginary mode, of up to 64i cm⁻¹, which pushing the atoms that way didn't remove.", "ωB97M-V": 5.96, "PBE0-D3(BJ)": 5.62, "r²SCAN-D4": 5.45, "B2GP-PLYP-D3(BJ)": 5.99, "CCSD(T)": 5.94}, {"member": "e⁻ + BMe2(OEt) → BMe2⁻ + OEt", "note": "OEt keeps 1 imaginary mode, of up to 64i cm⁻¹, which pushing the atoms that way didn't remove.", "ωB97M-V": 5.78, "PBE0-D3(BJ)": 5.67, "r²SCAN-D4": 5.6, "B2GP-PLYP-D3(BJ)": 5.84, "CCSD(T)": 5.73}], "agreement": {"margin": 0.05, "all methods": {"on_each_member's_sign": {"agree": 2, "disagree": 0}, "on_each_pair's_order": {"agree": 0, "disagree": 1}}, "PBE0-D3(BJ) against ωB97M-V": {"on_each_member's_sign": {"agree": 2, "disagree": 0}, "on_each_pair's_order": {"agree": 0, "disagree": 0, "too_close_to_tell": 1}, "mean_difference": -0.225, "mean_absolute_difference_as_percent_of_the_mean_size": 3.8, "mean_absolute_difference_in_changes_between_members_as_percent_of_their_mean_size": 127.8}, "r²SCAN-D4 against ωB97M-V": {"on_each_member's_sign": {"agree": 2, "disagree": 0}, "on_each_pair's_order": {"agree": 0, "disagree": 1}, "mean_difference": -0.345, "mean_absolute_difference_as_percent_of_the_mean_size": 5.9, "mean_absolute_difference_in_changes_between_members_as_percent_of_their_mean_size": 183.3}, "B2GP-PLYP-D3(BJ) against ωB97M-V": {"on_each_member's_sign": {"agree": 2, "disagree": 0}, "on_each_pair's_order": {"agree": 1, "disagree": 0}, "mean_difference": 0.045, "mean_absolute_difference_as_percent_of_the_mean_size": 0.8, "mean_absolute_difference_in_changes_between_members_as_percent_of_their_mean_size": 16.7}, "CCSD(T) against ωB97M-V": {"on_each_member's_sign": {"agree": 2, "disagree": 0}, "on_each_pair's_order": {"agree": 1, "disagree": 0}, "mean_difference": -0.035, "mean_absolute_difference_as_percent_of_the_mean_size": 0.6, "mean_absolute_difference_in_changes_between_members_as_percent_of_their_mean_size": 16.7}}}]}